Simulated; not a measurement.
{"formula": "Ba2Pt5P", "space_group": "I4mm", "property": "optical response and colour of a metal", "method": {"name": "r²SCAN", "program": "dft", "known_error": "In our tests on 21 metals, its reflectance near 633 nm missed the measured one by 4 percentage points in the median, but by 19 to 28 in copper, TiN and AuAl₂, and in an earlier test by 38 in VN."}, "notes": ["The spectrum is that of independent particles, without local fields or spin–orbit coupling. The free electrons' damping isn't calculated, but taken as 0.1 eV. The transitions between bands are smeared by 0.1 eV, and their lifetimes, which would smooth peaks and dips, are left out.", "A reflectance is a flat surface's at normal incidence, and the colour is that of its mirror reflection in daylight. They and ε are means over polarisations. The film is free-standing and has that mean ε, and the sunlight is AM1.5G. The sphere is far smaller than the wavelength, and a value for a range is a mean over photon energy.", "The lowest plasmon is taken as the first energy at which ε₁ rises through zero with an ε₂ under 2, or under 5 if that zero is sharp. The strongest peak of energy loss can lie far higher. Over 8 eV ε₁ often grazes zero, so the plasmon can be many eV wide, and another zero could have counted. Its energy hasn't been tested against measurement."], "structure": {"cell": {"a": 5.846, "c": 10.457}, "sites": [["Ba", "4b", 0, 0.5, 0], ["Pt", "2a", 0, 0, 0.0635], ["Pt", "8c", 0.2385, 0.2385, 0.2528], ["P", "2a", 0, 0, 0.8355]], "relaxed_in": "r²SCAN", "starting_structure": "a calculated one from the Alexandria database"}, "values": {"unscreened_plasma_energy_of_free_electrons_eV": 3.67, "least_unscreened_plasma_energy_over_polarisations_eV": 1.11, "polarisation_of_plasmon_and_onset": "across c", "lowest_plasmon_eV": 11.88, "interband_onset_eV": null, "reflectance_percent": {"450 nm": 46, "550 nm": 48, "633 nm": 50, "650 nm": 49}, "permittivity_at_633_nm": {"ε1": 6.5, "ε2": 20}, "interband_ε2": {"0.5 eV": 5.1, "0.75 eV": 7.4, "1 eV": 15, "1.25 eV": 15, "1.5 eV": 13, "2 eV": 20, "3 eV": 12, "5 eV": 6.8}, "colour_CIELAB": {"L*": 75, "a*": -1, "b*": 2, "C*": 2}, "sunlight_absorbed_by_an_opaque_piece_percent": 51, "daylight_through_a_10_nm_film_percent": 25, "width_of_hyperbolic_range_eV": 0.41, "absorption_of_a_small_sphere_in_water_um2_per_um3": {"400 to 700 nm": 15, "700 to 1350 nm": 5.8}, "mean_interband_ε2_from_800_to_2500_nm": 12}, "ground_state": {"method": "r²SCAN", "program": "dft", "energy_above_hull_meV_per_atom": 35, "magnetic_order": "none"}, "notes_on_the_results": {"notes": ["The free electrons' plasma energy is 3.67 eV (4.4 across c and 1.1 along c). The plasmon is given for light polarised across c, where the crystal conducts best. That polarisation's ε₁ first rises through zero at 0.92 eV, but with an ε₂ of 18 that is too damped to count as a plasmon. The lowest zero that is sharp, or has little loss, is the plasmon at 11.88 eV.", "Up to 8 eV, the mean ε₂ of the transitions between bands has local peaks of 17 at 1.1 eV and 20 at 1.9 eV. For light polarised across c, the ε₂ of the transitions between bands is already over 1 at 0.3 eV, the lowest energy that is looked at, so no onset is given. A clear window, in which it stays under 1 just above the plasmon, is looked for only where the plasmon lies under 5 eV.", "At 633 nm, depending on the polarisation, it reflects 48% across c and 53% along c, a contrast of 4 points by the unrounded values.", "The absorption of a small sphere of it in water has no strong, clear peak between 0.5 and 5 eV, but rises to 64 μm² per μm³ by 5 eV. The sphere's plasmon needs ε₁ near −3.5 and a small ε₂.", "From 0.3 eV, the lowest energy that is looked at, to 0.71 eV the crystal is hyperbolic: ε₁ is negative for one polarisation and positive for another, and in both larger in size than ε₂. The loss matters least at 0.45 eV, where ε is −77 + 28i across c and 15 + 3.6i along c. Its upper end is set by the negative ε₁, and just beyond it ε is −13 + 14i across c."]}, "run_times": {"this_property": ["r²SCAN single point with independent-particle optics (8 atoms, 432 k-points, 145 bands, k·p interpolation between the k-points): 1.9 min on 4 vCPUs (AMD EPYC)."]}}